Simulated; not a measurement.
{"material": "amorphous Sn₀.₉La₀.₁O₁.₉₅ on SiGe", "family": "amorphous insulators on silicon, germanium and other cubic channels", "design": {"channel": "SiGe", "host": "Sn", "guest": "La", "share": 0.1, "nitrogen": 0}, "what": "one cell of amorphous Sn₀.₉La₀.₁O₁.₉₅", "formula": "La4Sn33O72", "method": "Quenched from the melt with the learned potential PET-MAD, which also gave the vibrations, and relaxed with its cell in r²SCAN (our DFT code). The gap with vibrations is from one snapshot, so its difference from the gap at rest is noisy. A gap is at Γ. It passes over one filled level for every 20 anions, and up to as many empty ones that are spread over fewer than ten atoms. The optical permittivity is from r²SCAN in VASP.", "check_against_measurements": {"summary": "This method failed its check, against internal photoemission from one group on 12 channels and photoemission from seven groups on silicon. Between channels, a change in the insulator's conduction edge over the channel's valence edge was 0.68 eV off (root mean square), where 0.5 was allowed and predicting no change gives 0.70. A change of insulator was 0.69 eV off for electrons, against 0.64, and 0.87 for holes, against 0.92. Without silica, both were about twice as far off as predicting no change. Against internal photoemission, the conduction edges of insulators other than silica lay 0.5 eV too low on silicon, on average, and 0.5 eV too high on germanium. Barriers for holes were 0.7 eV too high on average, and Al₂O₃'s and HfO₂'s on silicon 0.9 to 2.3 eV too high. Nine of the alloy channels weren't compared, SiGe among them. The channel's gap, which the barrier for electrons subtracts, is unchecked, as are the density, the permittivity and the bonds.", "properties": {}}, "caveats": ["By our own rule, a cell is partly crystallised if its cations' strongest Bragg peak is over half a perfect crystal's. Glassy ones have 0.15 to 0.4 of it, and some lie between.", "The hybrid's gaps of these glasses can miss those of real films by about 2 eV either way. Silica's is 9.9 eV against a measured 8.9 (Afanas'ev and Stesmans, 2000)."], "quench_ps": 14.7, "partly_crystallised": false, "density_g_cm3": 5.978, "optical_permittivity_zz": 3.981, "gap_ev": {"r2scan": 1.697, "hse06": 2.661, "dielectric_dependent_pbe0": 3.403, "dielectric_dependent_pbe0_with_vibrations": 3.357}, "cations": {"La": {"anions_around": 7.5, "median_bond_angstrom": 2.531}, "Sn": {"anions_around": 5.636, "median_bond_angstrom": 2.055}}, "largest_force_left_ev_angstrom": 0.042, "structure_from_learned_potential": {"lattice_angstrom": [[11.648, 0.0, 0.0], [0.0, 11.648, 0.0], [0.0, 0.0, 11.648]], "sites_fractional": [["Sn", 0.971, 0.3854, 0.4799], ["O", 0.9346, 0.0318, 0.6961], ["O", 0.1549, 0.3034, 0.8921], ["Sn", 0.7315, 0.3831, 0.8212], ["Sn", 0.4606, 0.6237, 0.5718], ["Sn", 0.0985, 0.8046, 0.9517], ["O", 0.1723, 0.8255, 0.7771], ["Sn", 0.3052, 0.0845, 0.2405], ["Sn", 0.6442, 0.7814, 0.8246], ["O", 0.0923, 0.8984, 0.1143], ["Sn", 0.5242, 0.0478, 0.7365], ["O", 0.6251, 0.328, 0.3602], ["O", 0.2955, 0.6308, 0.8789], ["Sn", 0.7585, 0.8077, 0.1074], ["Sn", 0.7089, 0.3396, 0.5052], ["Sn", 0.4678, 0.3247, 0.6272], ["Sn", 0.9046, 0.3155, 0.0226], ["O", 0.1508, 0.6915, 0.0691], ["Sn", 0.2328, 0.2324, 0.7628], ["O", 0.3681, 0.6104, 0.1793], ["O", 0.6797, 0.5681, 0.2624], ["O", 0.9234, 0.7613, 0.0643], ["O", 0.2756, 0.8539, 0.9684], ["Sn", 0.0095, 0.0442, 0.1301], ["O", 0.0974, 0.7348, 0.5076], ["O", 0.9824, 0.4118, 0.3103], ["La", 0.4182, 0.7854, 0.114], ["O", 0.9273, 0.1449, 0.0225], ["O", 0.3027, 0.5606, 0.5085], ["O", 0.9679, 0.546, 0.125], ["O", 0.5528, 0.8714, 0.3948], ["O", 0.6001, 0.7812, 0.1738], ["O", 0.6009, 0.1364, 0.8633], ["O", 0.8641, 0.2596, 0.5259], ["Sn", 0.5031, 0.2746, 0.9103], ["O", 0.5194, 0.5851, 0.0176], ["O", 0.6419, 0.369, 0.9735], ["O", 0.7404, 0.6969, 0.4798], ["O", 0.377, 0.1772, 0.9876], ["Sn", 0.8948, 0.6139, 0.966], ["O", 0.7464, 0.6266, 0.0532], ["O", 0.7647, 0.4449, 0.6619], ["O", 0.5023, 0.388, 0.1633], ["Sn", 0.844, 0.5095, 0.2648], ["Sn", 0.1769, 0.8673, 0.4265], ["O", 0.461, 0.1223, 0.3238], ["O", 0.4852, 0.6458, 0.4012], ["O", 0.2492, 0.4406, 0.3248], ["O", 0.3882, 0.3088, 0.4632], ["La", 0.0085, 0.1005, 0.5046], ["O", 0.7795, 0.8128, 0.287], ["O", 0.2984, 0.7887, 0.337], ["La", 0.1243, 0.6403, 0.6778], ["O", 0.382, 0.9849, 0.1265], ["O", 0.2285, 0.451, 0.0835], ["Sn", 0.2334, 0.3915, 0.4923], ["O", 0.1082, 0.2774, 0.4563], ["O", 0.5392, 0.4711, 0.5674], ["O", 0.1833, 0.11, 0.0964], ["O", 0.8732, 0.453, 0.9101], ["O", 0.496, 0.7761, 0.9033], ["O", 0.3517, 0.7253, 0.6561], ["Sn", 0.4664, 0.3021, 0.3045], ["O", 0.5954, 0.684, 0.6717], ["O", 0.4096, 0.2012, 0.7486], ["O", 0.9629, 0.0858, 0.2917], ["O", 0.1385, 0.9537, 0.5695], ["O", 0.1385, 0.6169, 0.2851], ["Sn", 0.357, 0.5369, 0.0095], ["Sn", 0.8272, 0.9778, 0.3182], ["Sn", 0.6308, 0.4898, 0.1062], ["Sn", 0.3064, 0.6144, 0.3378], ["O", 0.7116, 0.0842, 0.3828], ["O", 0.3727, 0.3814, 0.9382], ["Sn", 0.2336, 0.2817, 0.0427], ["Sn", 0.1095, 0.4645, 0.2051], ["O", 0.0581, 0.3206, 0.109], ["Sn", 0.3473, 0.7875, 0.8159], ["O", 0.7293, 0.8657, 0.9495], ["Sn", 0.5608, 0.0319, 0.4348], ["O", 0.1252, 0.1565, 0.6622], ["O", 0.9187, 0.6639, 0.6104], ["O", 0.3161, 0.2526, 0.2099], ["Sn", 0.3105, 0.0214, 0.9683], ["O", 0.0869, 0.4731, 0.5659], ["O", 0.8159, 0.4669, 0.4426], ["Sn", 0.095, 0.9874, 0.7389], ["O", 0.7663, 0.6566, 0.8114], ["O", 0.0302, 0.8465, 0.3277], ["O", 0.9233, 0.6526, 0.3169], ["O", 0.8799, 0.9206, 0.4741], ["O", 0.5625, 0.3688, 0.7737], ["O", 0.206, 0.027, 0.3608], ["O", 0.4727, 0.033, 0.5771], ["Sn", 0.9234, 0.7536, 0.458], ["O", 0.8349, 0.9683, 0.1423], ["O", 0.0182, 0.6696, 0.8628], ["O", 0.7906, 0.3927, 0.1419], ["Sn", 0.6319, 0.7283, 0.3434], ["Sn", 0.7562, 0.6184, 0.6358], ["La", 0.8219, 0.041, 0.8596], ["O", 0.6068, 0.2282, 0.5872], ["O", 0.2027, 0.0751, 0.8481], ["O", 0.4002, 0.9629, 0.819], ["O", 0.6562, 0.9335, 0.741], ["O", 0.0092, 0.939, 0.8923], ["O", 0.8231, 0.2495, 0.8702], ["O", 0.2938, 0.3668, 0.6586], ["Sn", 0.043, 0.7333, 0.197]]}, "structure_after_r2scan": {"lattice_angstrom": [[11.359, 0.095, 0.014], [0.095, 12.038, -0.125], [0.014, -0.125, 11.428]], "sites_fractional": [["Sn", 0.9674, 0.3879, 0.4826], ["O", 0.9279, 0.0225, 0.7037], ["O", 0.1438, 0.295, 0.8939], ["Sn", 0.7353, 0.3794, 0.8214], ["Sn", 0.4608, 0.6154, 0.5783], ["Sn", 0.0952, 0.8079, 0.9605], ["O", 0.1655, 0.8282, 0.7799], ["Sn", 0.299, 0.0899, 0.2374], ["Sn", 0.6443, 0.7795, 0.8236], ["O", 0.0991, 0.8963, 0.1247], ["Sn", 0.5223, 0.0419, 0.7335], ["O", 0.6253, 0.3332, 0.3482], ["O", 0.2975, 0.6298, 0.8728], ["Sn", 0.7534, 0.8035, 0.1052], ["Sn", 0.6998, 0.3518, 0.501], ["Sn", 0.4661, 0.3188, 0.6285], ["Sn", 0.9086, 0.3148, 0.0205], ["O", 0.1678, 0.7004, 0.0759], ["Sn", 0.2273, 0.2313, 0.7588], ["O", 0.3833, 0.607, 0.1752], ["O", 0.6732, 0.5698, 0.2643], ["O", 0.9288, 0.76, 0.0647], ["O", 0.2743, 0.8613, 0.9694], ["Sn", 0.0079, 0.0362, 0.1166], ["O", 0.1016, 0.7469, 0.518], ["O", 0.9826, 0.4224, 0.3139], ["La", 0.3902, 0.7952, 0.1356], ["O", 0.9139, 0.15, 0.0341], ["O", 0.3023, 0.5569, 0.5135], ["O", 0.9753, 0.5537, 0.1262], ["O", 0.5384, 0.8748, 0.385], ["O", 0.5887, 0.7748, 0.1693], ["O", 0.6042, 0.1328, 0.8573], ["O", 0.8576, 0.2675, 0.5167], ["Sn", 0.5055, 0.2707, 0.9111], ["O", 0.532, 0.5555, 0.9902], ["O", 0.6511, 0.3493, 0.9785], ["O", 0.7373, 0.7057, 0.4832], ["O", 0.3802, 0.1769, 0.9886], ["Sn", 0.8954, 0.6136, 0.9631], ["O", 0.749, 0.6294, 0.0583], ["O", 0.7673, 0.4479, 0.6661], ["O", 0.4946, 0.3849, 0.1569], ["Sn", 0.8439, 0.5204, 0.2668], ["Sn", 0.1799, 0.8703, 0.4307], ["O", 0.4595, 0.1279, 0.3178], ["O", 0.4846, 0.6474, 0.408], ["O", 0.2598, 0.4403, 0.3228], ["O", 0.3863, 0.3061, 0.4627], ["La", 0.0037, 0.1068, 0.5047], ["O", 0.7747, 0.8151, 0.2845], ["O", 0.2946, 0.7805, 0.3349], ["La", 0.1316, 0.6403, 0.6804], ["O", 0.3874, 0.9919, 0.1252], ["O", 0.2283, 0.4546, 0.077], ["Sn", 0.2328, 0.3934, 0.4924], ["O", 0.1076, 0.2817, 0.4543], ["O", 0.5382, 0.4631, 0.566], ["O", 0.1814, 0.1071, 0.0888], ["O", 0.8742, 0.4534, 0.9132], ["O", 0.4963, 0.7674, 0.9093], ["O", 0.3521, 0.7268, 0.6561], ["Sn", 0.462, 0.3019, 0.2998], ["O", 0.5961, 0.6732, 0.6756], ["O", 0.4075, 0.1967, 0.745], ["O", 0.9694, 0.0768, 0.2879], ["O", 0.1433, 0.9649, 0.5722], ["O", 0.1426, 0.6127, 0.2904], ["Sn", 0.3614, 0.535, 0.0024], ["Sn", 0.8341, 0.9724, 0.314], ["Sn", 0.63, 0.4817, 0.108], ["Sn", 0.3139, 0.6091, 0.3375], ["O", 0.7123, 0.0775, 0.3735], ["O", 0.3683, 0.376, 0.9314], ["Sn", 0.2362, 0.2864, 0.0406], ["Sn", 0.1128, 0.4655, 0.206], ["O", 0.0611, 0.3228, 0.1129], ["Sn", 0.3472, 0.7865, 0.8205], ["O", 0.7291, 0.8648, 0.948], ["Sn", 0.5581, 0.031, 0.4236], ["O", 0.1064, 0.1645, 0.6653], ["O", 0.9234, 0.665, 0.6105], ["O", 0.3058, 0.2531, 0.2095], ["Sn", 0.3121, 0.0245, 0.9669], ["O", 0.0849, 0.4752, 0.5681], ["O", 0.8105, 0.4781, 0.4499], ["Sn", 0.0926, 0.9867, 0.7433], ["O", 0.7743, 0.6607, 0.8115], ["O", 0.0304, 0.8431, 0.3318], ["O", 0.9225, 0.6583, 0.3219], ["O", 0.8784, 0.9234, 0.4774], ["O", 0.5628, 0.3633, 0.7749], ["O", 0.2155, 0.021, 0.3629], ["O", 0.4729, 0.0394, 0.571], ["Sn", 0.9231, 0.7607, 0.4646], ["O", 0.8345, 0.9617, 0.1356], ["O", 0.025, 0.6718, 0.8674], ["O", 0.7953, 0.4015, 0.1439], ["Sn", 0.6266, 0.7329, 0.3423], ["Sn", 0.7618, 0.6138, 0.633], ["La", 0.8131, 0.0442, 0.867], ["O", 0.6096, 0.2332, 0.5784], ["O", 0.2096, 0.0754, 0.8372], ["O", 0.406, 0.9569, 0.8223], ["O", 0.6519, 0.9245, 0.737], ["O", 0.0138, 0.9531, 0.9146], ["O", 0.8376, 0.2514, 0.8599], ["O", 0.2902, 0.3646, 0.6623], ["Sn", 0.0465, 0.7277, 0.2018]]}, "run_times": ["r²SCAN and HSE06 on the channel's crystal in our DFT code (8 atoms): 40 s on 16 vCPUs (AMD EPYC).", "melt, quench and vibrations of the glass with PET-MAD, 6 runs (109 atoms): 833 to 1,962 s each on 4 vCPUs (AMD EPYC, Intel Xeon).", "r²SCAN relaxation of the glass in our DFT code, 6 runs (109 atoms): 320 to 971 s each on 16 vCPUs (Intel Xeon).", "levels of the glass in our DFT code, once with HSE06 and twice with dielectric-dependent PBE0, 6 runs (109 atoms): 353 to 1,019 s each on 16 vCPUs (AMD EPYC, Intel Xeon).", "melt and quench of the insulator on the channel with PET-MAD, 10 runs (228 atoms): 591 to 2,009 s each on 16 vCPUs (AMD EPYC, Intel Xeon).", "r²SCAN relaxation of the stack in our DFT code, 10 runs (228 atoms): 285 to 948 s each on 16 vCPUs (AMD EPYC, Intel Xeon)."]}